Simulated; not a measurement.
{"formula": "Bi12SiO20", "space_group": "I23", "property": "elastic stiffness", "method": {"name": "r²SCAN, from the stresses under strains of about 1% with the atoms relaxed, at 0 K", "program": "dft", "known_error": "In our tests of r²SCAN on semiconductors and insulators without moments, the bulk modulus was typically 6% from the measured one (167 crystals), and the shear modulus 4%, mostly too high (57)."}, "notes": ["The constants are the independent ones, in Voigt's notation.", "The first three moduli are a polycrystal's, as Hill's means of Reuss's and Voigt's bounds, and they give the sound speeds and the Debye temperature. The hydrostatic bulk modulus is a single crystal's, in the limit of zero pressure. The minimum conductivity is Cahill's estimate of what vibrations alone would carry in the same solid fully disordered, at high temperature, and isn't the crystal's.", "An elastically stable crystal can still have unstable vibrations.", "The values leave out spin–orbit coupling.", "The remaining notes are on the crystal's structure and ground state.", "A crystal with this formula and space group has been made, but this one began from another, predicted structure, and needn't have the same arrangement of atoms.", "With spin–orbit coupling a gap in r²SCAN is usually too narrow, so it needn't be nearer the real one than the gap without."], "caution": "The crystal's structure or ground state is in some doubt; see the notes after the results.", "structure": {"cell": {"a": 10.3}, "sites": [["Bi", "24f", 0.05, 0.1791, 0.3258], ["Si", "2a", 0, 0, 0], ["O", "8c", 0.092, 0.092, 0.092], ["O", "8c", 0.2388, 0.2388, 0.2388], ["O", "24f", 0.0081, 0.3665, 0.2525]], "relaxed_in": "r²SCAN", "starting_structure": "a calculated one from the Open Quantum Materials Database"}, "values": {"bulk_modulus_GPa": 53.1, "shear_modulus_GPa": 29.0, "young_modulus_GPa": 73.6, "poisson_ratio": 0.27, "elastically_stable": true, "elastic_constants_GPa": {"C11": 90.5, "C12": 34.5, "C44": 29.7}, "density_g_per_cm3": 8.68, "hydrostatic_bulk_modulus_GPa": 53.1, "bulk_modulus_bounds_GPa": [53.1, 53.1], "shear_modulus_bounds_GPa": [29.0, 29.0], "universal_anisotropy_index": 0.01, "bulk_over_shear_modulus": 1.83, "young_moduli_along_x_y_z_GPa": [71.5, 71.5, 71.5], "linear_compressibilities_along_x_y_z_per_TPa": [6.27, 6.27, 6.27], "longitudinal_sound_speed_km_per_s": 3.25, "transverse_sound_speed_km_per_s": 1.83, "mean_sound_speed_km_per_s": 2.03, "debye_temperature_K": 238, "minimum_lattice_thermal_conductivity_W_per_m_K": 0.59}, "measured": ["Measured: C11 128 GPa (295 K).", "Measured: C11 128 GPa (cubic, single crystal).", "Measured: C11 129.8 GPa (cubic, single crystal, 298 K).", "Measured: C12 30.2 GPa.", "Measured: C44 24.7 GPa (cubic, single crystal, 298 K).", "Measured: Poisson's ratio 0.28.", "Measured: Young's modulus 84 GPa.", "Measured: bulk modulus 63 GPa (powder, synchrotron X-ray diffraction under pressure).", "Measured: density 9.2 g/cm³ (sillenite).", "Measured: density 9.21 g/cm³ (cubic, single crystal).", "Measured: density 9.21 g/cm³ (single crystal, 298 K).", "Measured: longitudinal speed of sound 3.83 km/s (298 K).", "Measured: shear modulus 33 GPa."], "ground_state": {"method": "r²SCAN", "program": "dft", "energy_above_hull_meV_per_atom": 16, "magnetic_order": "none"}, "notes_on_the_results": {"notes": ["The remaining notes are on the crystal's structure and ground state.", "The crystal lies 16 meV per atom above another structure of this formula, a measured one (COD 1533225) in space group I23 too but with its atoms arranged differently.", "The ground state's band edges weren't searched for again with spin–orbit coupling, so its gap with that may be too wide.", "Without spin–orbit coupling, a wide gap in r²SCAN of an oxide of Bi is typically within about 10% of the measured edge of absorption."]}, "run_times": {"this_property": ["r²SCAN relaxation in a fixed cell for the elastic constants, 3 runs (33 atoms, 32 k-points): from 16 s (1 step) to 70 s (6 steps) on 16 vCPUs (AMD EPYC), summing to 2.4 min."]}}